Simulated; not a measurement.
{"formula": "C22H28I2N4Ni", "space_group": "P-1", "property": "electric field gradients and quadrupole couplings", "method": {"name": "r²SCAN+rVV10", "program": "our DFT code", "known_error": "In our tests on 74 crystals, 83 quadrupole couplings of various elements lay typically 10% from the measured ones, and within 25% four times in five, though small ones can be far off."}, "notes": ["The gradients are for atoms at rest. Vzz is the tensor's principal value of largest size. A coupling is the size of eQVzz/h, for the isotope's tabulated quadrupole moment Q (Stone, IAEA, INDC(NDS)-0833, 2021). A site's number counts its element's sites in the structure's order.", "Spin–orbit coupling is left out, which can move the gradients at and beside I. In our tests it moved some heavy elements' by next to nothing, and Bi's in Bi₂Se₃ by over half.", "The gradient at Ni is less sure than the known error says. In our repeats of gradients over 0.3 × 10²¹ V/m² that passed our other checks, our DFT code's and VASP's sizes differed by over a quarter at 17 of 48 sites of Ni and 12 of 44 of Ir, against 4% of all others.", "Our tests had no ²H, and no ¹⁴N in a molecule. Where water or a CH₃, NH₃ or NH₄ group turns, a measured coupling is an average, and can be far smaller.", "The remaining notes are on the crystal's structure and ground state.", "In a crystal of molecules, the gap in r²SCAN+rVV10 was typically 35 to 45% narrower than by G₀W₀ in our tests."], "caution": "Some of these results are doubtful; see the notes after them.", "structure": {"cell": {"a": 8.06, "b": 8.732, "c": 9.794, "alpha": 111.12, "beta": 110.77, "gamma": 96.21}, "sites": [["N", "2i", 0.0428, 0.1741, 0.3282], ["N", "2i", 0.2107, 0.8161, 0.8432], ["H", "2i", 0.1189, 0.3042, 0.6663], ["H", "2i", 0.1045, 0.5682, 0.2415], ["H", "2i", 0.1957, 0.0313, 0.4289], ["H", "2i", 0.1953, 0.6303, 0.006], ["H", "2i", 0.2692, 0.0996, 0.3038], ["H", "2i", 0.3135, 0.2492, 0.5009], ["H", "2i", 0.3423, 0.9429, 0.0903], ["H", "2i", 0.3664, 0.5773, 0.9387], ["H", "2i", 0.3874, 0.5502, 0.432], ["H", "2i", 0.3891, 0.2207, 0.7785], ["H", "2i", 0.4653, 0.6644, 0.7274], ["H", "2i", 0.4875, 0.8719, 0.9955], ["H", "2i", 0.4707, 0.6064, 0.2192], ["H", "2i", 0.4318, 0.8102, 0.285], ["Ni", "1a", 0, 0, 0], ["C", "2i", 0.0059, 0.6878, 0.4187], ["C", "2i", 0.0489, 0.7483, 0.5823], ["C", "2i", 0.0565, 0.8703, 0.8311], ["C", "2i", 0.1322, 0.6173, 0.3682], ["C", "2i", 0.2121, 0.7407, 0.6924], ["C", "2i", 0.2155, 0.136, 0.395], ["C", "2i", 0.2942, 0.6078, 0.4778], ["C", "2i", 0.3382, 0.6698, 0.6424], ["C", "2i", 0.3368, 0.6778, 0.0255], ["C", "2i", 0.353, 0.8362, 0.9949], ["C", "2i", 0.4706, 0.7208, 0.1978], ["I", "2i", 0.1597, 0.2591, -0.0006]], "relaxed_in": "r²SCAN+rVV10", "starting_structure": "a measured one from the Crystallography Open Database"}, "values": {"sites": {"N1": {"Vzz_1e21_V_per_m2": -6.55, "asymmetry": 0.13, "isotope": "14N", "quadrupole_coupling_size_MHz": 3.24, "highest_NQR_line_MHz": 2.53}, "N2": {"Vzz_1e21_V_per_m2": -6.42, "asymmetry": 0.16, "isotope": "14N", "quadrupole_coupling_size_MHz": 3.17, "highest_NQR_line_MHz": 2.51}, "H1": {"Vzz_1e21_V_per_m2": 2.9, "asymmetry": 0.07, "isotope": "2H", "quadrupole_coupling_size_MHz": 0.2, "highest_NQR_line_MHz": 0.154}, "H2": {"Vzz_1e21_V_per_m2": 2.85, "asymmetry": 0.07, "isotope": "2H", "quadrupole_coupling_size_MHz": 0.197, "highest_NQR_line_MHz": 0.151}, "H3": {"Vzz_1e21_V_per_m2": 2.7, "asymmetry": 0.07, "isotope": "2H", "quadrupole_coupling_size_MHz": 0.186, "highest_NQR_line_MHz": 0.143}, "H4": {"Vzz_1e21_V_per_m2": 2.7, "asymmetry": 0.02, "isotope": "2H", "quadrupole_coupling_size_MHz": 0.186, "highest_NQR_line_MHz": 0.141}, "H5": {"Vzz_1e21_V_per_m2": 2.78, "asymmetry": 0.08, "isotope": "2H", "quadrupole_coupling_size_MHz": 0.192, "highest_NQR_line_MHz": 0.148}, "H6": {"Vzz_1e21_V_per_m2": 2.77, "asymmetry": 0.07, "isotope": "2H", "quadrupole_coupling_size_MHz": 0.191, "highest_NQR_line_MHz": 0.147}, "H7": {"Vzz_1e21_V_per_m2": 2.68, "asymmetry": 0.07, "isotope": "2H", "quadrupole_coupling_size_MHz": 0.185, "highest_NQR_line_MHz": 0.142}, "H8": {"Vzz_1e21_V_per_m2": 2.74, "asymmetry": 0.03, "isotope": "2H", "quadrupole_coupling_size_MHz": 0.189, "highest_NQR_line_MHz": 0.143}, "H9": {"Vzz_1e21_V_per_m2": 2.92, "asymmetry": 0.07, "isotope": "2H", "quadrupole_coupling_size_MHz": 0.202, "highest_NQR_line_MHz": 0.155}, "H10": {"Vzz_1e21_V_per_m2": 2.75, "asymmetry": 0.03, "isotope": "2H", "quadrupole_coupling_size_MHz": 0.19, "highest_NQR_line_MHz": 0.144}, "H11": {"Vzz_1e21_V_per_m2": 2.8, "asymmetry": 0.08, "isotope": "2H", "quadrupole_coupling_size_MHz": 0.193, "highest_NQR_line_MHz": 0.149}, "H12": {"Vzz_1e21_V_per_m2": 2.65, "asymmetry": 0.06, "isotope": "2H", "quadrupole_coupling_size_MHz": 0.183, "highest_NQR_line_MHz": 0.14}, "H13": {"Vzz_1e21_V_per_m2": 2.81, "asymmetry": 0.03, "isotope": "2H", "quadrupole_coupling_size_MHz": 0.194, "highest_NQR_line_MHz": 0.147}, "H14": {"Vzz_1e21_V_per_m2": 2.78, "asymmetry": 0.03, "isotope": "2H", "quadrupole_coupling_size_MHz": 0.192, "highest_NQR_line_MHz": 0.146}, "Ni": {"Vzz_1e21_V_per_m2": -10.7, "asymmetry": 0.99, "isotope": "61Ni", "quadrupole_coupling_size_MHz": 41.8, "highest_NQR_line_MHz": 24.1}, "C1": {"Vzz_1e21_V_per_m2": 2.29, "asymmetry": 0.31}, "C2": {"Vzz_1e21_V_per_m2": -2.49, "asymmetry": 0.16}, "C3": {"Vzz_1e21_V_per_m2": -4.57, "asymmetry": 0.54}, "C4": {"Vzz_1e21_V_per_m2": 2.8, "asymmetry": 0.1}, "C5": {"Vzz_1e21_V_per_m2": -2.5, "asymmetry": 0.18}, "C6": {"Vzz_1e21_V_per_m2": 3.39, "asymmetry": 0.07}, "C7": {"Vzz_1e21_V_per_m2": 2.5, "asymmetry": 0.15}, "C8": {"Vzz_1e21_V_per_m2": 2.2, "asymmetry": 0.33}, "C9": {"Vzz_1e21_V_per_m2": -0.8, "asymmetry": 0.82}, "C10": {"Vzz_1e21_V_per_m2": 3.42, "asymmetry": 0.16}, "C11": {"Vzz_1e21_V_per_m2": 0.53, "asymmetry": 0.29}, "I": {"Vzz_1e21_V_per_m2": 52.8, "asymmetry": 0.25, "Vzz_axis": "towards a neighbouring Ni", "isotope": "127I", "quadrupole_coupling_size_MHz": 878, "highest_NQR_line_MHz": 260}}}, "ground_state": {"method": "r²SCAN+rVV10", "program": "our DFT code", "energy_above_hull_meV_per_atom": 143, "magnetic_order": "none"}, "notes_on_the_results": {"notes": ["By Löwdin's projections, I's p orbital along the axis of Vzz holds 1.56 electrons, and the two across it 1.93 each on average. These counts move charge from anions to cations, so they compare only between sites with like neighbours, and to about 0.03 electron. In our tests such counts followed large changes of a gradient, but not always those of about 10%.", "Where the asymmetry is near 1, Vzz's sign and axis say little.", "The remaining notes are on the crystal's structure and ground state.", "Its volume ends 6% smaller than in the measured structure from which it began. The calculation leaves out thermal and zero-point expansion."]}, "run_times": {"this_property": ["Our DFT code, r²SCAN+rVV10 single point with electric field gradients (57 atoms, 80 k-points): 32 s on 16 vCPUs (AMD EPYC).", "Our DFT code, r²SCAN+rVV10 single point (57 atoms, 80 k-points): 44 s on 16 vCPUs (AMD EPYC).", "Together these used 20 vCPU-minutes."]}}